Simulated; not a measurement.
{"formula": "BaLaMnN4", "space_group": "P2_1/m", "property": "band gap under pressure", "method": {"name": "r²SCAN, from cells of slightly less and more volume with the shape and atoms relaxed, at 0 K", "program": "dft", "known_error": "In our tests of r²SCAN on nine mostly stiff crystals without moments, the gap's dE/d ln V was on average 1.0 eV from the measured one and its dE/dP 7 meV per GPa, though a soft crystal's error per GPa can be many times that."}, "notes": ["The remaining notes are on the crystal's structure and ground state.", "The gap in r²SCAN is typically 20 to 30% too narrow, by our tests."], "structure": {"cell": {"a": 5.916, "b": 5.553, "c": 7.51, "beta": 106.76}, "sites": [["Ba", "2e", 0.2199, 0.25, 0.4321], ["La", "2e", 0.2641, 0.25, 0.9512], ["Mn", "2e", 0.7188, 0.25, 0.8118], ["N", "2e", 0.8818, 0.25, 0.0351], ["N", "2e", 0.9044, 0.25, 0.6779], ["N", "4f", 0.4576, 0.5085, 0.2276]], "relaxed_in": "r²SCAN", "starting_structure": "a calculated one from the Alexandria database"}, "values": {"gap_slope_with_pressure_meV_per_GPa": 19.8, "gap_slope_with_log_volume_eV": -1.34, "least_direct_gap_slope_with_log_volume_eV": -1.64, "hydrostatic_bulk_modulus_GPa": 67.4}, "ground_state": {"method": "r²SCAN", "program": "dft", "energy_above_hull_meV_per_atom": 36, "band_gap_eV": 1.34, "magnetic_order": "none"}, "notes_on_the_results": {"notes": ["With 2% less and more volume (steps of 0.02 in ln V), and the shape and atoms relaxed, the pressure changes by +1.39 and −1.31 GPa, which is a bulk modulus of 67.4 GPa. Each 1% of volume changes a by 0.42%, b by 0.28% and c by 0.20%, and the angles too.", "The r²SCAN gap changes by +25 meV when squeezed and by −28 meV when stretched, so dE/d ln V is −1.34 eV and dE/dP is 19.8 meV per GPa.", "The least direct gap changes by +33 meV when squeezed and by −33 meV when stretched, so its dE/d ln V is −1.64 eV and its dE/dP is 24.4 meV per GPa."]}, "run_times": {"this_property": ["r²SCAN relaxation in a fixed cell, 9 runs (14 atoms, 160 k-points): from 10 s (1 step) to 34 s (6 steps) on 16 vCPUs (AMD EPYC), summing to 3.0 min.", "r²SCAN single point with band energies, 3 runs (14 atoms, 36 k-points): from 15 s (bands at 47 k-points) to 17 s (bands at 53 k-points) on 4 vCPUs (AMD EPYC), summing to 49 s.", "Together these used 51 vCPU-minutes."]}}